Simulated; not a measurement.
{"formula": "Fr2YbF4", "space_group": "I4/mmm", "property": "optical response and colour of a metal", "method": {"name": "r²SCAN", "program": "dft", "known_error": "In our tests on 21 metals, its reflectance near 633 nm missed the measured one by 4 percentage points in the median, but by 19 to 28 in copper, TiN and AuAl₂, and in an earlier test by 38 in VN."}, "notes": ["The spectrum is that of independent particles, without local fields or spin–orbit coupling. The free electrons' damping isn't calculated, but taken as 0.1 eV. The transitions between bands are smeared by 0.1 eV, and their lifetimes, which would smooth peaks and dips, are left out.", "A reflectance is a flat surface's at normal incidence, and the colour is that of its mirror reflection in daylight. They and ε are means over polarisations. The film is free-standing and has that mean ε, and the sunlight is AM1.5G. The sphere is far smaller than the wavelength, and a value for a range is a mean over photon energy.", "These are the figures of the magnetic order that is given, and can change much with that order. The plasma energy and colour can be far off if the moments are false. Correlation, which makes the electrons of a narrow f band heavier, is left out, so the real plasma energies are probably lower. r²SCAN misplaces the f levels of Yb, so the transitions from or to them are unreliable.", "The lowest plasmon is taken as the first energy at which ε₁ rises through zero with an ε₂ under 2, or under 5 if that zero is sharp. The strongest peak of energy loss can lie far higher.", "The remaining notes are on the crystal's structure and ground state.", "Nearly all the compounds of Fr from which the hull is built are copies of like elements' compounds, so a missing competing phase is likelier than usual.", "r²SCAN binds trivalent Yb too weakly, by about 0.6 eV for each Yb atom beyond its usual error, and divalent YbCl₂ by 0.4, in our tests against measurement.", "r²SCAN can give a metal moments that are too large, or that the real one lacks, and can choose the wrong order."], "caution": "The crystal's structure or ground state is in some doubt; see the notes after the results.", "values": {"unscreened_plasma_energy_of_free_electrons_eV": 1.32, "least_unscreened_plasma_energy_over_polarisations_eV": 1.25, "polarisation_of_plasmon_and_onset": "none, as they are those of the mean ε", "lowest_plasmon_eV": 0.83, "interband_onset_eV": 8.84, "width_of_clear_window_above_plasmon_eV": 8.0, "reflectance_percent": {"450 nm": 6, "550 nm": 4, "633 nm": 3, "650 nm": 3}, "permittivity_at_633_nm": {"ε1": 1.9, "ε2": 0.37}, "interband_ε2": {"0.5 eV": 0.15, "0.75 eV": 0.13, "1 eV": 0.22, "1.25 eV": 0.3, "1.5 eV": 0.51, "2 eV": 0.26, "3 eV": 0.77, "5 eV": 0.08}, "colour_CIELAB": {"L*": 24, "a*": -3, "b*": -9, "C*": 10}, "sunlight_absorbed_by_an_opaque_piece_percent": 90, "daylight_through_a_10_nm_film_percent": 97, "width_of_hyperbolic_range_eV": 0.0, "absorption_of_a_small_sphere_in_water_um2_per_um3": {"400 to 700 nm": 3.2, "700 to 1350 nm": 2.6}, "mean_interband_ε2_from_800_to_2500_nm": 0.25}, "structure": {"cell": {"a": 4.587, "c": 15.45}, "sites": [["Fr", "4e", 0, 0, 0.3486], ["Yb", "2a", 0, 0, 0], ["F", "4c", 0, 0.5, 0], ["F", "4e", 0, 0, 0.147]], "relaxed_in": "r²SCAN", "starting_structure": "a guess, made by putting other elements into another crystal's structure, with its cell estimated from like compounds, by learned potentials and a fit to DFT's volumes"}, "ground_state": {"method": "r²SCAN", "program": "dft", "energy_above_hull_meV_per_atom": 0, "magnetic_order": "ferromagnetic", "kind_of_order_is_decided_in_this_method": false}, "notes_on_the_results": {"notes": ["The free electrons' plasma energy is 1.32 eV (1.4 across c and 1.3 along c). With the transitions between bands, the lowest plasmon lies at 0.83 eV, where the mean ε₁ rises through zero and ε₂, with the free electrons' part, is 0.45. By axis, the lowest plasmons are: 0.87 eV across c and 0.77 eV along c.", "Up to 8 eV, the mean ε₂ of the transitions between bands has local peaks of 0.65 at 1.7 eV and 0.78 at 3.0 eV. It first reaches 1 at 8.84 eV. It stays under 1 from the plasmon up to 8.84 eV, which is a clear window of 8.00 eV.", "Between 0.5 and 5 eV, a small sphere of it in water absorbs with its most prominent peak at 0.59 eV, where its cross-section for each volume is 49 μm² per μm³ and ε is −3.4 + 0.99i for the polarisation that absorbs most. The sphere's plasmon needs ε₁ near −3.5 and a small ε₂.", "From 0.77 eV to 0.87 eV, ε₁ is negative for one polarisation and positive for another. But to count as hyperbolic it has to be larger in size than ε₂ in both, and no such range is 0.05 eV wide. Within that stretch it comes nearest at 0.82 eV, where ε is −0.38 + 0.46i across c and 0.42 + 0.45i along c.", "The remaining notes are on the crystal's structure and ground state.", "The magnetic order is undecided, since no order with opposed spins was tried.", "r²SCAN puts ytterbium's filled 4f states too high, which often closes a gap, and then makes its magnetic order unreliable. In that functional the crystal's electrons nearly fill whole bands, so the real one may well be a semiconductor.", "Spin–orbit coupling takes the ground state's density of states at the Fermi level from 0.55 to 0.38 per eV per atom. So large a change may come from a sharp peak, and is then unreliable.", "Its moment on Yb probably comes from its 4f states lying too high, since divalent Yb has none."]}, "run_times": {"this_property": ["r²SCAN single point with independent-particle optics (7 atoms, 576 k-points, 51 empty bands, k·p interpolation between the k-points, spin-polarised): 43 min on 4 vCPUs (Intel Xeon)."]}}